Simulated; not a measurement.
{"formula": "Fe3Cr12S20", "space_group": "P-1", "property": "band gap", "method": {"name": "HSE06, without phonons or spin–orbit coupling", "program": "dft", "known_error": "In our tests on 44 magnetic insulators of 3d metals, HSE06 missed the measured gap, mostly an edge of absorption, by 0.7 eV on average, and was usually too wide."}, "notes": ["The least direct gap is taken within one spin.", "HSE06's band edges were sought on its k-mesh, at points where the ground state's bands lie at or near their edges, and where its own levels pointed to a narrower gap. So a place that symmetry doesn't fix is usually taken from those bands, and is only rough.", "HSE06 can open a false gap in a magnetic chalcogenide, pnictide or intermetallic compound of V, Cr, Fe, Co or Ni that is really a metal, or make a real gap far too wide: in one of our tests three times the measured one.", "Coordinates of k are in the reciprocal axes of the conventional cell.", "The remaining notes are on the crystal's structure and ground state.", "Without a U, r²SCAN can turn an insulating sulfide or selenide with moments into a metal, as r²SCAN did GaV₄S₈ in our tests, though most such metals had no gap in HSE06 either.", "r²SCAN can give a metal moments that are too large, or that the real one lacks, and can choose the wrong order.", "r²SCAN's large moments on Cr made several metals' volumes over 5% too large in our tests.", "r²SCAN puts the magnetic metals Cr, Fe and Co too low in energy beside many of their compounds, so this crystal's energy above the hull may be too high."], "caution": "The crystal's structure or ground state is in some doubt; see the notes after the results.", "structure": {"cell": {"a": 8.233, "b": 8.274, "c": 9.186, "alpha": 76.9, "beta": 76.46, "gamma": 86.72}, "sites": [["Fe", "1a", 0, 0, 0], ["Fe", "2i", 0.3984, 0.3976, 0.3982], ["Cr", "2i", 0.06, 0.5295, 0.8059], ["Cr", "2i", 0.1449, 0.6655, 0.3925], ["Cr", "2i", 0.2002, 0.1997, 0.2001], ["Cr", "2i", 0.256, 0.7349, 0.0105], ["Cr", "2i", 0.3451, 0.8655, 0.5928], ["Cr", "2i", 0.4607, 0.9276, 0.2079], ["S", "2i", 0.001, 0.2558, 0.8053], ["S", "2i", 0.1012, 0.3684, 0.3954], ["S", "2i", 0.0975, 0.828, 0.804], ["S", "2i", 0.2016, 0.9421, 0.3925], ["S", "2i", 0.1999, 0.458, 1.0085], ["S", "2i", 0.3022, 0.5707, 0.5957], ["S", "2i", 0.2971, 0.0322, 0.0064], ["S", "2i", 0.3976, 0.1427, 0.5927], ["S", "2i", 0.4011, 0.6547, 0.2072], ["S", "2i", 0.5024, 0.7726, 0.7981]], "relaxed_in": "r²SCAN", "starting_structure": "a calculated one from the Materials Project"}, "values": {"band_gap_eV": 0.37, "gap_type": "indirect", "valence_top_at": "zone-boundary point k = (0.5, 0, 0)", "conduction_bottom_at": "near k = (−0.33, 0.3, 0.17)", "least_direct_gap_eV": 0.5, "least_direct_gap_at": "near k = (−0.35, 0.24, 0.14)"}, "ground_state": {"method": "r²SCAN", "program": "dft", "energy_above_hull_meV_per_atom": 19, "band_gap_eV": 0.0, "magnetic_order": "ferrimagnetic", "kind_of_order_is_decided_in_this_method": false}, "notes_on_the_results": {"notes": ["At their nearest, the two edges' k-points lie 0.26 Å⁻¹ apart.", "Both edges belong to the majority spin.", "The remaining notes are on the crystal's structure and ground state.", "The magnetic order is undecided, since the lowest states are too close to rank with confidence."]}, "run_times": {"this_property": ["HSE06 single point with band energies, 5 runs (35 atoms, 18 k-points, spin-polarised): from 2.5 min (bands at 14 k-points) to 2.8 min (bands at 15 k-points) on 32 vCPUs (AMD EPYC), summing to 14 min.", "PBEsol+U single point, 6 runs (35 atoms, 6 k-points, spin-polarised): 17 to 33 s each on 4 vCPUs (AMD EPYC), summing to 2.5 min.", "PBEsol+U search for the lowest filling of the orbitals (35 atoms, 6 k-points, spin-polarised, light settings): 10 min on 4 vCPUs (AMD EPYC).", "Together these used 8.1 vCPU-hours."]}}